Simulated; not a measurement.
{"title": "First ligand exchange, on hydroxylated β-Ga₂O₃(010), with 5.8 terminal OH and 5.8 bridging OH per nm²: ZrCp(NMe₂)₃ binds at O–H and loses NMe₂ as HNMe₂", "sort": "first ligand exchange", "process": "Steps of this sort occur in a precursor's half-cycle of atomic layer deposition. These molecules and this surface are one of many combinations that were calculated for comparison, and need not be a working process.", "equation": "O–H* + ZrCp(NMe₂)₃ → O–Zr(C₅H₅)(NMe₂)₂* + HNMe₂", "notation": "A star marks what is bound to the surface. Cp is cyclopentadienyl and NMe₂ is dimethylamido.", "surface": "hydroxylated β-Ga₂O₃(010), with 5.8 terminal OH and 5.8 bridging OH per nm²", "molecules": ["ZrCp(NMe₂)₃, (cyclopentadienyl)tris(dimethylamido)zirconium", "HNMe₂, dimethylamine"], "series": [{"series": "on several surfaces: ZrCp(NMe₂)₃ binds at X–H and loses NMe₂ as HNMe₂", "what_changes": "the surface", "here": "hydroxylated β-Ga₂O₃(010), with 5.8 terminal OH and 5.8 bridging OH per nm²"}, {"series": "on hydroxylated β-Ga₂O₃(010), with 5.8 terminal OH and 5.8 bridging OH per nm²: a precursor of Zr binds at O–H and loses NMe₂ as HNMe₂", "what_changes": "the rest of the precursor", "here": "ZrCp(NMe₂)₃"}], "method": {"slab": "The slab was cut from the bulk crystal, with 6 planes, of which the lowest 2 are held. Water was split on it, at places that were sought with the learned potential PET-MAD and ranked in r²SCAN+rVV10. Its back has the same ending, which is held too. The cell has r²SCAN+rVV10's own lattice constants. For this record DFT relaxed all but the 64 held atoms of the slab's 168 (Ga₄₈H₃₂O₈₈), in a periodic cell of 11.59 by 12.21 Å at 104° (1.37 nm²) that is 30 Å high.", "dft": "Plane-wave PAW DFT in our DFT code, with a cutoff of 540 eV (around which the plane waves fade out), the Γ point alone, Gaussian smearing of 0.01 eV and a dipole correction. Each gas is one molecule in a box, at the same cutoff. Structures were converged on r²SCAN+rVV10's own forces, to 0.03 eV/Å unless a doubt says otherwise, by our optimiser, in which a learned potential only chooses the next point. Each energy is then a single point with a search for lower electronic states, magnetic ones included. The values in HSE06-D3(BJ), rev-vdW-DF2, RPBE and ωB97M-V are such single points on r²SCAN+rVV10's structures, and not those methods' own minima or saddles. RPBE has no dispersion term, so can put a state that dispersion binds, as it does a large adsorbed molecule, far too high.", "search": "Paths were searched with the potential PET-MAD (PET-MAD-S 1.6, learned from r²SCAN without spin), with D3(BJ) added. From 32 choices of reacting atoms it relaxed 224 poses with the bonds half made, tried to climb from 32 of them to saddles, and drove the bonds from 20 other starts, and found 37 paths, repeats included. The choices were of these sorts: at an OH bonded to one Ga, with that group's own hydrogen; at an OH bonded to one Ga, with the proton of a neighbour, an OH bonded to one Ga; at an OH bonded to one Ga, with the proton of a neighbour, an OH bonded to two Ga; at an OH bonded to two Ga, with that group's own hydrogen, from a start that also touches an OH bonded to one Ga; at an OH bonded to one Ga, with that group's own hydrogen, from a start that also touches an OH bonded to two Ga. A second learned potential made 192 further searches for saddles and relaxed 200 poses of the adsorbed gas. The path that is given began as the second potential's proposal. 6 of the lowest paths were then tried in DFT. The record gives one that runs downhill from the gas if there is one, and otherwise the lowest, preferring those without side reactions. Each saddle has a negative curvature in DFT, and was followed down on both sides. A lower path, or another reaction altogether, may exist. Any barrier between the gas and the path's start wasn't searched for in DFT.", "zero_point_terms": "They are harmonic, from the vibrations of 13 atoms at and around the reacting bonds, with all the others held. Each is for r²SCAN+rVV10's own states, and needn't suit a method whose value is between others. None is given for a value whose free molecule isn't wholly among those atoms.", "warnings": "The optimiser's points go through the program's interface for dynamics, which can warn of a trajectory's energy whenever the search jumps to an unrelated structure. A real change of electronic state at a given structure shows against its single point, and is then listed as a doubt."}, "known_errors": ["This sort of step missed our check against measurements. Against 4 measured apparent activation energies, of silanes with silica's OH and of water with Al–CH₃, with zero-point terms added, r²SCAN+rVV10 was off by 0.27 eV on average (31% of their mean size), and too low in 2. On the same structures the error was 0.26 eV (30%) in HSE06-D3(BJ), 0.28 eV (33%) in rev-vdW-DF2, 0.48 eV (56%) in RPBE. Of 5 differences over 0.3 eV between those cases, r²SCAN+rVV10 had the right sign in 3, and was off by 0.45 eV (55%) on average. One reference was measured in supercritical CO₂, and one is our slope through two measured rates. No barrier of a metal precursor, or on a nitride, was checked. As a rough test of energies, one molecule's ligand exchanges in r²SCAN+rVV10 released this share of a whole cycle's measured heat, which includes the film's condensation: 72% for Al₂O₃.", "In 97 random steps of this kind, searched with one potential, a second search with twice the tries found a path more than 0.1 eV lower, or one with no barrier, in 16, where barriers averaged 0.9 eV. Three slower ones hadn't ended, and neither search can find a mechanism that wasn't among its routes.", "On our structures, mostly of non-metals, VASP's single points repeated 133 of r²SCAN+rVV10's barriers to 0.008 eV on average (1% of their mean size), and 159 reaction energies to 0.012 eV (1%). A finer k-mesh moved such values by under 0.01 eV on average (under 1%), and by 0.17 eV at most.", "Energies are electronic ones, extrapolated to no smearing, with no zero-point, thermal or entropy terms and no spin–orbit coupling. They hold for this slab and coverage, and the slab's size wasn't varied for this case."], "doubts": ["Some of these results are doubtful; see the notes after them."], "reacting_bonds": {"site_and_mechanism": "at an OH bonded to one Ga, with that group's own hydrogen", "bonds_to_form": ["H161–N181", "Zr169–O155"], "bonds_to_break": ["O155–H161"], "bonds_free_to_break_or_stay": ["Zr169–N181"]}, "outcome": "One saddle was found on the path. The path's largest rise is from the path's end to the products apart.", "values": [{"quantity": "barrier", "definition": "The energy of the saddle less that of the adsorbed complex. The path itself starts 0.17 eV above the latter, and no barrier between those two was calculated.", "eV": {"r²SCAN+rVV10": 0.19, "HSE06-D3(BJ)": 0.27, "rev-vdW-DF2": 0.26, "RPBE": 1.02, "ωB97M-V": 0.31}, "agreement": "The slab's 4 methods with dispersion span 0.12 eV, or 63% of r²SCAN+rVV10's value.", "zero_point_term_to_add_eV": {"r²SCAN+rVV10": -0.06}}, {"quantity": "saddle's energy from the gas", "definition": "The energy of the saddle less that of the reactants apart. It's negative where the saddle lies below the gas's level.", "eV": {"r²SCAN+rVV10": -1.09, "HSE06-D3(BJ)": -1.01, "rev-vdW-DF2": -0.83, "RPBE": 1.46, "ωB97M-V": -0.96}, "agreement": "The slab's 4 methods with dispersion agree on the sign, and span 0.26 eV, or 24% of r²SCAN+rVV10's value. RPBE, without dispersion, has the opposite sign to r²SCAN+rVV10."}, {"quantity": "reverse barrier", "definition": "The energy of the saddle less that of the path's end.", "eV": {"r²SCAN+rVV10": 0.69, "HSE06-D3(BJ)": 0.65, "rev-vdW-DF2": 0.63, "RPBE": 0.52, "ωB97M-V": 0.81}, "agreement": "The slab's 4 methods with dispersion span 0.18 eV, or 26% of r²SCAN+rVV10's value.", "zero_point_term_to_add_eV": {"r²SCAN+rVV10": -0.16}}, {"quantity": "largest rise", "definition": "Each method's own largest rise from one state to a later one, between the reactants and the products, among the states that it calculated. In r²SCAN+rVV10 it's from the path's end to the products apart.", "eV": {"r²SCAN+rVV10": 0.31, "HSE06-D3(BJ)": 0.27, "rev-vdW-DF2": 0.26, "RPBE": 1.46, "ωB97M-V": 0.31}, "agreement": "The slab's 4 methods with dispersion span 0.05 eV, or 16% of r²SCAN+rVV10's value.", "zero_point_term_to_add_eV": {"r²SCAN+rVV10": -0.1}}, {"quantity": "adsorption energy", "definition": "The energy of the adsorbed complex less that of the reactants apart. It's negative where the gas binds, before it reacts. Only places near the reacting sites were searched.", "eV": {"r²SCAN+rVV10": -1.28, "HSE06-D3(BJ)": -1.28, "rev-vdW-DF2": -1.1, "RPBE": 0.43, "ωB97M-V": -1.27}, "agreement": "The slab's 4 methods with dispersion agree on the sign, and span 0.18 eV, or 14% of r²SCAN+rVV10's value. RPBE, without dispersion, has the opposite sign to r²SCAN+rVV10."}, {"quantity": "reaction energy", "definition": "The energy of the products apart less that of the reactants apart. It's negative where the step releases energy. The surface after was relaxed from this path's end, and may not be in its lowest form.", "eV": {"r²SCAN+rVV10": -1.48, "HSE06-D3(BJ)": -1.56, "rev-vdW-DF2": -1.28, "RPBE": -0.13, "ωB97M-V": -1.53}, "agreement": "The slab's 4 methods with dispersion agree on the sign, and span 0.28 eV, or 19% of r²SCAN+rVV10's value. RPBE, without dispersion, has the same sign as r²SCAN+rVV10."}, {"quantity": "reaction energy to the lowest product found", "definition": "The same equation's energy, to the lowest product of a separate search over sites and conformers, which a learned potential proposed and DFT relaxed. No path to that product was calculated. This case's series take this value. Its route or site, before it relaxed: at an OH bonded to two Ga, with that group's own hydrogen, from a start that also touches an OH bonded to one Ga. In it O135 is bonded to Ga109, Ga127 and Zr169; O155 is bonded to H161, Ga127 and Zr169. It's the lower of the two in r²SCAN+rVV10, but in RPBE the product of the plain reaction energy lies lower.", "eV": {"r²SCAN+rVV10": -2.05, "HSE06-D3(BJ)": -1.98, "rev-vdW-DF2": -1.57, "RPBE": 0.49, "ωB97M-V": -2.25}, "agreement": "The slab's 4 methods with dispersion agree on the sign, and span 0.68 eV, or 33% of r²SCAN+rVV10's value. RPBE, without dispersion, has the opposite sign to r²SCAN+rVV10."}, {"quantity": "reaction energy before anything leaves", "definition": "The energy of the path's end less that of the reactants apart.", "eV": {"r²SCAN+rVV10": -1.78, "HSE06-D3(BJ)": -1.66, "rev-vdW-DF2": -1.46, "RPBE": 0.94, "ωB97M-V": -1.77}, "agreement": "The slab's 4 methods with dispersion agree on the sign, and span 0.32 eV, or 18% of r²SCAN+rVV10's value. RPBE, without dispersion, has the opposite sign to r²SCAN+rVV10."}, {"quantity": "desorption energy of what leaves", "definition": "The energy of the products apart less that of the path's end. It includes the surface's relaxation afterwards, and no barrier to it was searched for.", "eV": {"r²SCAN+rVV10": 0.31, "HSE06-D3(BJ)": 0.1, "rev-vdW-DF2": 0.18, "RPBE": -1.07, "ωB97M-V": 0.24}, "agreement": "The slab's 4 methods with dispersion agree on the sign, and span 0.21 eV, or 68% of r²SCAN+rVV10's value. RPBE, without dispersion, has the opposite sign to r²SCAN+rVV10.", "zero_point_term_to_add_eV": {"r²SCAN+rVV10": -0.1}}], "rate_constants": {"about": "log₁₀ of rates in s⁻¹ over one saddle at one site, by harmonic transition-state theory. Each takes its method's energies, and r²SCAN+rVV10's quantum vibrations of the atoms that the zero-point terms cover, with those under 50 cm⁻¹ raised to that. The spread is that of the methods with dispersion. It isn't the whole error, since tunnelling, other paths, anharmonic motion and the other atoms' entropy are left out. None is given where a barrier is too low for the theory, or from a molecule that the method binds by under 3kT. They haven't been checked against measurements, and aren't rates of growth or etching.", "tables": [{"of": "From the adsorbed complex over the saddle. The molecule can desorb instead, so this doesn't rank gases by how readily they react. Another stretch of the step rises by more than this barrier, so the whole step can be slower.", "rates": [{"celsius": 100, "log10_per_second": {"r²SCAN+rVV10": 10.2, "HSE06-D3(BJ)": 9.1, "rev-vdW-DF2": 9.2, "RPBE": null, "ωB97M-V": 8.6}, "spread_in_decades": 1.6}, {"celsius": 200, "log10_per_second": {"r²SCAN+rVV10": 10.5, "HSE06-D3(BJ)": 9.6, "rev-vdW-DF2": 9.7, "RPBE": null, "ωB97M-V": 9.3}, "spread_in_decades": 1.2}, {"celsius": 300, "log10_per_second": {"r²SCAN+rVV10": 10.7, "HSE06-D3(BJ)": 10.0, "rev-vdW-DF2": 10.1, "RPBE": null, "ωB97M-V": 9.7}, "spread_in_decades": 1.0}, {"celsius": 400, "log10_per_second": {"r²SCAN+rVV10": 10.9, "HSE06-D3(BJ)": 10.2, "rev-vdW-DF2": 10.3, "RPBE": null, "ωB97M-V": 10.0}, "spread_in_decades": 0.9}]}, {"of": "Backwards from the path's end over the saddle. The molecule can desorb instead, so this doesn't rank gases by how readily they react.", "rates": [{"celsius": 100, "log10_per_second": {"r²SCAN+rVV10": 5.5, "HSE06-D3(BJ)": null, "rev-vdW-DF2": null, "RPBE": null, "ωB97M-V": 3.9}}, {"celsius": 200, "log10_per_second": {"r²SCAN+rVV10": 7.0, "HSE06-D3(BJ)": null, "rev-vdW-DF2": null, "RPBE": null, "ωB97M-V": 5.8}}, {"celsius": 300, "log10_per_second": {"r²SCAN+rVV10": 8.0, "HSE06-D3(BJ)": null, "rev-vdW-DF2": null, "RPBE": null, "ωB97M-V": null}}, {"celsius": 400, "log10_per_second": {"r²SCAN+rVV10": 8.8, "HSE06-D3(BJ)": null, "rev-vdW-DF2": null, "RPBE": null, "ωB97M-V": null}}]}]}, "states": {"about": "All of these are r²SCAN+rVV10's, unless a key names another method. An atom's number is its place in the cell, and a bonded neighbour is any atom within about 1.3 times the sum of the covalent radii, which at a saddle can be a mere contact. Energies count from the surface before the step, with any arriving gas far away. An imaginary wavenumber is from DFT's curvature along a direction that the optimiser's model gave, so its size is a lower limit. Stiff vibrations are the harmonic ones above 1300 cm⁻¹, of the atoms around the reacting bonds alone. A slab's gap and edges are those of the whole thin slab at its k-points, surface states and underside included, so they aren't the material's own. Where a molecule has no bound empty level, its LUMO is a state of its box. The dipole is the whole cell's, and is positive where its positive end is on top.", "in_order": [{"state": "the surface before the step", "is": "a minimum", "lengths_Å": {"O155–H161": 0.96}, "stiff_vibrations_per_cm": [3828], "bonded_neighbours_Å": {"O155": "H161 0.96, Ga127 1.86", "H161": "O155 0.96"}, "bader_charges_e": {"O155": -1.25, "H161": 0.57}, "gap_eV": {"r²SCAN+rVV10": 3.46, "HSE06-D3(BJ)": 4.69}, "band_edges_from_the_vacuum_eV": {"r²SCAN+rVV10": {"highest_filled": -6.92, "lowest_empty": -3.46}, "HSE06-D3(BJ)": {"highest_filled": -7.78, "lowest_empty": -3.09}}, "dipole_e_Å": -0.04}, {"state": "the arriving gas", "is": "a molecule of ZrC₁₁H₂₃N₃", "lengths_Å": {"Zr169–N181": 2.06}, "bonded_neighbours_Å": {"Zr169": "N199 2.06, N181 2.06, N190 2.07, C173 2.54, C174 2.56, C172 2.57, C171 2.59, C170 2.59", "N181": "C182 1.44, C180 1.46, Zr169 2.06"}, "bader_charges_e": {"Zr169": 2.31, "N181": -1.24}, "homo_lumo_gap_eV": {"r²SCAN+rVV10": 3.54, "HSE06-D3(BJ)": 4.41}}, {"state": "the adsorbed complex", "is": "a minimum off the path, the lowest that was found with the gas whole, which may lie at another site", "energy_eV": -1.28, "lengths_Å": {"Zr169–N181": 2.04, "N190–H168": 1.73, "C173–Ga125": 3.12}, "bonded_neighbours_Å": {"Ga125": "O105 1.87, O132 1.88, O153 1.89, O137 1.94, O113 2.09", "H168": "O154 1.00", "Zr169": "N181 2.04, N199 2.04, N190 2.13, C173 2.50, C172 2.55, C174 2.56, C171 2.62, C170 2.63, C180 2.84", "C173": "H178 1.08, C172 1.42, C174 1.42, Zr169 2.50", "N181": "C182 1.44, C180 1.46, Zr169 2.04", "N190": "C189 1.45, C191 1.46, Zr169 2.13"}, "bader_charges_e": {"Ga125": 2.0, "H168": 0.61, "Zr169": 2.31, "C173": -0.24, "N181": -1.23, "N190": -1.26, "sum over the atoms from the gas": 0.08}, "gap_eV": {"r²SCAN+rVV10": 2.01, "HSE06-D3(BJ)": 2.93}, "dipole_e_Å": 0.45}, {"state": "the path's start", "is": "a minimum", "energy_eV": -1.12, "lengths_Å": {"H161–N181": 1.71, "Zr169–O155": 2.49, "O155–H161": 1.01, "Zr169–N181": 2.18}}, {"state": "the saddle", "is": "a saddle", "energy_eV": -1.09, "lengths_Å": {"H161–N181": 1.43, "Zr169–O155": 2.38, "O155–H161": 1.11, "Zr169–N181": 2.25}, "angles_deg": {"O155–H161–N181": 144, "Zr169–N181–H161": 76, "H161–O155–Zr169": 75, "N181–Zr169–O155": 63}, "imaginary_wavenumber_per_cm": 325, "bonded_neighbours_Å": {"O155": "H161 1.11, Ga127 1.89, Zr169 2.38", "H161": "O155 1.11, Zr169 2.35", "Zr169": "N199 2.07, N190 2.15, N181 2.25, H161 2.35, O155 2.38, C171 2.56, C170 2.57, C174 2.58, C173 2.59, C172 2.59", "N181": "C180 1.46, C182 1.46, Zr169 2.25"}, "bader_charges_e": {"O155": -1.32, "H161": 0.58, "Zr169": 2.33, "N181": -1.23}, "gap_eV": {"r²SCAN+rVV10": 1.75, "HSE06-D3(BJ)": 2.65}, "dipole_e_Å": 0.19}, {"state": "the path's end", "is": "a minimum", "energy_eV": -1.78, "lengths_Å": {"H161–N181": 1.02, "Zr169–O155": 2.07, "O155–H161": 2.21, "Zr169–N181": 2.48}, "bonded_neighbours_Å": {"O155": "Ga127 1.86, Zr169 2.07", "H161": "N181 1.02", "Zr169": "N199 2.07, N190 2.17, N181 2.48, O155 2.07, C171 2.58, C170 2.61, C172 2.65, C174 2.67, C173 2.68", "N181": "H161 1.02, C180 1.47, C182 1.48, Zr169 2.48"}, "bader_charges_e": {"O155": -1.31, "H161": 0.4, "Zr169": 2.37, "N181": -1.1}, "gap_eV": {"r²SCAN+rVV10": 1.63, "HSE06-D3(BJ)": 2.53}, "dipole_e_Å": 0.21}, {"state": "the surface after the step", "is": "a minimum", "lengths_Å": {"Zr169–O155": 1.96}, "bonded_neighbours_Å": {"O155": "Ga127 1.87, Zr169 1.96", "Zr169": "O155 1.96, N199 2.06, N190 2.09, C171 2.53, C172 2.55, C170 2.57, C173 2.59, C174 2.60, C189 2.89, C200 2.89"}, "bader_charges_e": {"O155": -1.29, "Zr169": 2.37}, "gap_eV": {"r²SCAN+rVV10": 1.95, "HSE06-D3(BJ)": 2.87}, "band_edges_from_the_vacuum_eV": {"r²SCAN+rVV10": {"highest_filled": -5.05, "lowest_empty": -3.1}, "HSE06-D3(BJ)": {"highest_filled": -5.59, "lowest_empty": -2.72}}, "dipole_e_Å": 0.22}, {"state": "the leaving gas", "is": "a molecule of C₂H₇N", "lengths_Å": {"H161–N181": 1.01}, "bonded_neighbours_Å": {"H161": "N181 1.01", "N181": "H161 1.01, C180 1.45, C182 1.45"}, "bader_charges_e": {"H161": 0.34, "N181": -1.03}, "homo_lumo_gap_eV": {"r²SCAN+rVV10": 5.15, "HSE06-D3(BJ)": 5.61}}]}, "structures": {"about": "Positions in Å of the reacting groups and the atoms that hold them, with the vacuum along +z. The slab is periodic in its plane, so two bonded atoms may be printed a cell apart. The minima and saddles are r²SCAN+rVV10's.", "the path's start": "Ga127 5.48 7.82 15.56; O155 4.35 7.47 17.06; H161 3.87 8.27 17.45; Zr169 4.43 6.98 19.50; C170 3.33 7.60 21.73; C171 4.62 8.20 21.74; C172 5.58 7.17 21.81; C173 4.90 5.94 21.81; C174 3.51 6.21 21.77; H175 2.39 8.12 21.69; H176 4.83 9.26 21.73; H177 6.65 7.31 21.83; H178 5.36 4.97 21.87; H179 2.72 5.47 21.77; C180 3.30 10.00 19.60; N181 3.19 8.70 18.96; C182 1.79 8.41 18.67; H183 2.83 10.77 18.98; H184 2.81 10.03 20.59; H185 4.35 10.28 19.72; H186 1.29 9.29 18.26; H187 1.20 8.10 19.56; H188 1.69 7.61 17.93; C189 4.12 3.79 19.71; N190 3.66 5.00 19.03; C191 2.24 4.86 18.76; H192 3.65 3.65 20.69; H193 3.89 2.91 19.10; H194 5.20 3.81 19.85; H195 2.04 3.95 18.18; H196 1.64 4.78 19.68; H197 1.85 5.70 18.18; C198 7.44 6.01 19.38; N199 6.43 6.95 18.98; C200 7.00 8.11 18.34; H201 8.22 6.46 20.02; H202 7.95 5.59 18.50; H203 7.00 5.17 19.93; H204 7.83 8.54 18.92; H205 7.43 7.86 17.34; H206 6.27 8.90 18.19", "the saddle": "Ga127 5.45 7.82 15.59; O155 4.34 7.48 17.09; H161 3.79 8.29 17.61; Zr169 4.47 6.93 19.40; C170 3.40 7.62 21.63; C171 4.69 8.21 21.59; C172 5.64 7.18 21.69; C173 4.96 5.95 21.75; C174 3.56 6.23 21.72; H175 2.46 8.15 21.58; H176 4.90 9.27 21.54; H177 6.71 7.31 21.69; H178 5.41 4.98 21.83; H179 2.77 5.50 21.75; C180 3.32 9.97 19.45; N181 3.16 8.66 18.84; C182 1.74 8.37 18.63; H183 2.82 10.74 18.85; H184 2.89 10.01 20.46; H185 4.37 10.25 19.51; H186 1.22 9.26 18.25; H187 1.22 8.05 19.54; H188 1.62 7.59 17.87; C189 4.12 3.75 19.71; N190 3.69 4.96 19.02; C191 2.26 4.84 18.74; H192 3.64 3.63 20.69; H193 3.88 2.86 19.11; H194 5.20 3.75 19.86; H195 2.05 3.94 18.14; H196 1.66 4.76 19.66; H197 1.89 5.69 18.16; C198 7.47 5.90 19.30; N199 6.47 6.86 18.89; C200 7.06 8.03 18.29; H201 8.22 6.34 19.97; H202 8.01 5.50 18.42; H203 7.01 5.06 19.81; H204 7.88 8.43 18.91; H205 7.49 7.82 17.30; H206 6.33 8.84 18.17", "the path's end": "Ga127 5.40 7.81 15.65; O155 4.33 7.48 17.14; H161 3.50 9.35 17.98; Zr169 4.52 7.08 19.17; C170 3.51 7.74 21.48; C171 4.77 8.39 21.38; C172 5.77 7.40 21.49; C173 5.13 6.15 21.61; C174 3.74 6.37 21.62; H175 2.54 8.21 21.49; H176 4.95 9.45 21.31; H177 6.83 7.57 21.45; H178 5.63 5.19 21.71; H179 2.97 5.61 21.72; C180 3.01 10.30 19.70; N181 3.09 9.08 18.87; C182 1.73 8.59 18.56; H183 2.38 11.04 19.20; H184 2.59 10.07 20.68; H185 4.00 10.72 19.82; H186 1.06 9.40 18.27; H187 1.31 8.07 19.42; H188 1.81 7.89 17.72; C189 4.05 3.92 19.70; N190 3.66 5.10 18.95; C191 2.23 5.03 18.68; H192 3.56 3.85 20.68; H193 3.79 3.01 19.14; H194 5.13 3.89 19.85; H195 1.99 4.10 18.14; H196 1.63 5.01 19.61; H197 1.89 5.86 18.07; C198 7.50 5.90 19.22; N199 6.53 6.86 18.77; C200 7.14 8.02 18.17; H201 8.23 6.34 19.92; H202 8.08 5.50 18.38; H203 7.02 5.06 19.72; H204 7.98 8.40 18.78; H205 7.56 7.81 17.16; H206 6.43 8.85 18.06"}, "notes_on_the_results": {"doubts": ["Another proposed path, which might be lower, came to nothing in DFT. The path has a hump, at which no saddle was found.", "One of the potential's lowest adsorbed complexes reacted as DFT relaxed it, by this step or another, so there may be a way with no barrier, or a deeper well before the saddle.", "This path's product lies 0.6 eV above the lowest that was found in r²SCAN+rVV10, so the rise to it is this path's alone, and the step's may be far lower."]}, "run_times": ["search for the step's paths with the learned potential PET-MAD and D3(BJ) (206 atoms): 7,268 s on 16 vCPUs (Intel Xeon).", "first guesses at the step's saddles with the learned potential PET-MAD and D3(BJ) (206 atoms): 1,089 s on 16 vCPUs (AMD EPYC).", "searches for saddles and their ends with a learned potential, and not DFT, 3 runs (206 atoms): 28 to 455 s each on one shared H100.", "turning groups about their bonds, with no energies: 6 s on 4 vCPUs (AMD EPYC).", "relaxations with a learned potential, and not DFT, 2 runs (196 to 206 atoms): 35 to 58 s each on one shared H100.", "checks of the proposed structures with the learned potential PET-MAD and D3(BJ), 2 runs (206 atoms): 155 to 1,102 s each on 8 vCPUs (AMD EPYC).", "r²SCAN+rVV10 relaxation in our DFT code, with the learned potential PET-MAD choosing the steps, 10 runs (168 to 206 atoms): 45 to 386 s each on 16 vCPUs (AMD EPYC, Intel Xeon).", "r²SCAN+rVV10 single point in our DFT code, with a search for lower electronic states, 13 runs (168 to 206 atoms): 86 to 532 s each on 16 vCPUs (AMD EPYC, Intel Xeon, Intel Xeon 6975P-C).", "r²SCAN+rVV10 relaxation of a molecule in our DFT code, with the learned potential PET-MAD choosing the steps (38 atoms): 38 s on 16 vCPUs (AMD EPYC).", "r²SCAN+rVV10 single point of a molecule in our DFT code, with a search for lower electronic states (38 atoms): 39 s on 16 vCPUs (AMD EPYC).", "r²SCAN+rVV10 search for saddles and their ends in our DFT code, with the learned potential PET-MAD choosing the steps (206 atoms): 5,949 s on 16 vCPUs (Intel Xeon).", "search for the lowest product with the learned potential PET-MAD and D3(BJ) (206 atoms): 1,364 s on 16 vCPUs (AMD EPYC).", "r²SCAN+rVV10 relaxation of a molecule in our DFT code, with the learned potential PET-MAD choosing the steps, 2 runs (10 atoms): 25 to 31 s each on 8 vCPUs (AMD EPYC).", "r²SCAN+rVV10 single point of a molecule in our DFT code, with a search for lower electronic states, 2 runs (10 atoms): 27 to 29 s each on 8 vCPUs (AMD EPYC).", "rev-vdW-DF2 single point in our DFT code, with a search for lower electronic states, 2 runs (168 to 196 atoms): 69 to 92 s each on 16 vCPUs (AMD EPYC, Intel Xeon 6975P-C).", "RPBE single point in our DFT code, with a search for lower electronic states, 2 runs (168 to 196 atoms): 55 to 193 s each on 16 vCPUs (AMD EPYC, Intel Xeon).", "HSE06-D3(BJ) single point in our DFT code, with a search for lower electronic states (196 atoms): 18 s on one H100.", "ωB97M-V single point in our DFT code, with a search for lower electronic states (196 atoms): 52 s on one H100.", "rev-vdW-DF2 single point of a molecule in our DFT code, with a search for lower electronic states (38 atoms): 43 s on 16 vCPUs (Intel Xeon).", "RPBE single point of a molecule in our DFT code, with a search for lower electronic states (38 atoms): 23 s on 16 vCPUs (Intel Xeon).", "HSE06-D3(BJ) single point of a molecule in our DFT code, with a search for lower electronic states (38 atoms): 10 s on one H200.", "ωB97M-V single point of a molecule in our DFT code, with a search for lower electronic states (38 atoms): 20 s on one H200.", "rev-vdW-DF2 single point of a molecule in our DFT code, with a search for lower electronic states (10 atoms): 12 s on 8 vCPUs (AMD EPYC).", "RPBE single point of a molecule in our DFT code, with a search for lower electronic states (10 atoms): 9 s on 8 vCPUs (AMD EPYC).", "HSE06-D3(BJ) single point of a molecule in our DFT code, with a search for lower electronic states (10 atoms): 18 s on 8 vCPUs (AMD EPYC).", "ωB97M-V single point of a molecule in our DFT code, with a search for lower electronic states (10 atoms): 59 s on 8 vCPUs (AMD EPYC).", "HSE06-D3(BJ) single point in our DFT code, with a search for lower electronic states (168 atoms): 19 s on one H200.", "ωB97M-V single point in our DFT code, with a search for lower electronic states (168 atoms): 32 s on one H200.", "rev-vdW-DF2 single points on 4 structures in our DFT code, with a search for lower electronic states (206 atoms): 408 s on 16 vCPUs (Intel Xeon 6975P-C).", "RPBE single points on 4 structures in our DFT code, with a search for lower electronic states (206 atoms): 175 s on 16 vCPUs (AMD EPYC).", "HSE06-D3(BJ) single points on 4 structures in our DFT code, with a search for lower electronic states (206 atoms): 72 s on one H100.", "ωB97M-V single points on 4 structures in our DFT code, with a search for lower electronic states (206 atoms): 159 s on one H100.", "r²SCAN+rVV10 force constants by finite differences in our DFT code, 6 runs (38 to 206 atoms): 263 to 2,423 s each on 16 vCPUs (AMD EPYC, AMD EPYC 9755, Intel Xeon).", "r²SCAN+rVV10 force constants by finite differences in our DFT code (10 atoms): 160 s on 8 vCPUs (AMD EPYC)."]}